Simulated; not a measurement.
{"formula": "SnV4S8", "space_group": "F-43m", "property": "band gap", "method": {"name": "HSE06, without phonons or spin–orbit coupling, but for the values that name the coupling", "program": "dft", "known_error": "In our tests on 44 magnetic insulators of 3d metals, HSE06 missed the measured gap, mostly an edge of absorption, by 0.7 eV on average, and was usually too wide."}, "notes": ["Whether the gap is direct is judged in the zone of the magnetic cell, which is twice as large as the crystal's primitive cell and folds its bands.", "HSE06 can open a false gap in a magnetic chalcogenide, pnictide or intermetallic compound of V, Cr, Fe, Co or Ni that is really a metal, or make a real gap far too wide: in one of our tests three times the measured one.", "That is with the moments along c, and is only an estimate, since a magnet's band edges may be other states in the two methods.", "The remaining notes are on the crystal's structure and ground state.", "r²SCAN can choose the wrong magnetic order, or give one to a crystal that really has none."], "caution": "Some of these results are doubtful; see the notes after them.", "values": {"band_gap_eV": 1.2, "gap_type": "indirect, but nearly direct", "least_direct_gap_eV": 1.22, "band_gap_with_spin_orbit_eV": 1.19}, "structure": {"cell": {"a": 9.986}, "sites": [["Sn", "4a", 0, 0, 0], ["V", "16e", 0.3924, 0.3924, 0.3924], ["S", "16e", 0.1396, 0.1396, 0.1396], ["S", "16e", 0.6236, 0.6236, 0.6236]], "relaxed_in": "r²SCAN", "starting_structure": "a calculated one, made by putting other elements into a structure from the Materials Project or the Crystallography Open Database and relaxing it with the learned potential PET-OMat"}, "ground_state": {"method": "r²SCAN", "program": "dft", "energy_above_hull_meV_per_atom": 12, "band_gap_eV": 0.24, "band_gap_with_spin_orbit_eV": 0.24, "magnetic_order": "antiferromagnetic"}, "notes_on_the_results": {"notes": ["HSE06's state is the lower of two that were found with the d or f orbitals filled differently, by 25 meV per atom.", "The gap with spin–orbit coupling is HSE06's, less the 0.01 eV that the coupling takes from the gap in r²SCAN on this structure.", "The coupling changes the ground state's gap, and its direct gaps on average, by so little that the bands are taken not to be inverted by it.", "The remaining notes are on the crystal's structure and ground state.", "In its magnetic order, a distortion strains the crystal by up to 1.1% and shifts atoms by up to 0.04 Å, which is averaged out in the structure that is given.", "Calculated moments can open a gap as narrow as this crystal's in one that is really a metal, as r²SCAN's do in TaSe₂, though a real gap may also be wider."]}, "run_times": {"this_property": ["HSE06 single point with band energies, 2 runs (26 atoms, 18 k-points, bands at 6 k-points, spin-polarised): 7.6 to 37 min each on 16 vCPUs (AMD EPYC).", "PBEsol+U single point, 3 runs (26 atoms, 4 k-points, spin-polarised): 20 to 33 s each on 4 vCPUs (AMD EPYC), summing to 75 s.", "PBEsol+U search for the lowest filling of the orbitals (26 atoms, 4 k-points, spin-polarised, light settings): 6.8 min on 4 vCPUs (AMD EPYC).", "PBEsol+U single point (26 atoms, 4 k-points, spin-polarised): 18 s on 4 vCPUs (AMD EPYC).", "Together these used 12 vCPU-hours."]}}